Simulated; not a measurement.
{"series": "Exchange of hydroxide, oxide or water for C₆H₆O₂, to give Ta(V) with n × catecholate, at a net charge of 0", "what_changes": "the number of ligands, n", "about": "These values are gathered from the members' own records, and the series may have further members that aren't given here. A pair of members is compared in the methods that have both. The methods disagree on it if two put it in opposite orders, each by more than any stated margin, and it's otherwise too close to tell if one is within that margin. Signs are counted likewise. A percentage is null where the mean size is within the margin. Agreement between methods doesn't show that they're right.", "quantities": [{"quantity": "log₁₀ K of exchange, with 12 outer waters", "methods_and_checks": ["Single points in def2-TZVPD and SMD water, with any CCSD(T) in a local approximation (DLPNO) and near its basis limit, on B3LYP-D4's structures and vibrations of the lowest forms that a learned potential proposed, at 25 °C. Any CCSD(T) has ωB97M-V's outer waters. All methods share their arrangements, which scatter by about 6 kJ/mol a solute, so small differences between members may be chance. We found too few measured constants of this sort to check it. As a rough guide, this is the check of our binding constants. Against 553 binding constants that were measured, or follow from measured constants, ωB97M-V's values with 12 outer waters were 2.5 powers of ten off on average (50% of their mean size), with a mean error of +1.8.", {"for": ["n = 1"], "about": "The local approximation can err more for a metal's oxo ions than for other species. On seven such reactions it was within 0.04 eV of canonical CCSD(T) for four, and off by 1.0, 2.2 and 2.3 powers of ten for the rest, the last being for HMnO₄'s pKa with no outer waters, which it puts at −2.0 against the canonical −4.3 (about 50% off)."}], "members": [{"member": "n = 1", "note": "[TaO(OH)₃(H₂O)₂] + C₆H₆O₂ ⇌ [Ta(C₆H₄O₂)(OH)₃(H₂O)] + 2 H₂O.", "ωB97M-V": 5.1, "PBE0-D3(BJ)": 7.6, "r²SCAN-D4": 6.7}, {"member": "n = 2", "note": "[Ta(C₆H₄O₂)(OH)₃(H₂O)] + C₆H₆O₂ ⇌ [Ta(C₆H₄O₂)₂(OH)(H₂O)₂] + H₂O.", "ωB97M-V": 3.1, "r²SCAN-D4": 2.2}]}, {"quantity": "log₁₀ K of exchange, with no outer waters", "methods_and_checks": ["Single points in def2-TZVPD and SMD water, with any CCSD(T) in a local approximation (DLPNO) and near its basis limit, on B3LYP-D4's structures and vibrations of the lowest forms that a learned potential proposed, at 25 °C. Each species' form was chosen by ωB97M-V, allowing for outer waters, and so needn't be its lowest without them, or in another method. We found too few measured constants of this sort to check it. As a rough guide, this is the check of our binding constants. Against 553 binding constants that were measured, or follow from measured constants, ωB97M-V's values with no outer waters were 9.3 powers of ten off on average (185% of their mean size), with a mean error of +9.3.", {"for": ["n = 1"], "about": "The local approximation can err more for a metal's oxo ions than for other species. On seven such reactions it was within 0.04 eV of canonical CCSD(T) for four, and off by 1.0, 2.2 and 2.3 powers of ten for the rest, the last being for HMnO₄'s pKa with no outer waters, which it puts at −2.0 against the canonical −4.3 (about 50% off)."}], "members": [{"member": "n = 1", "note": "[TaO(OH)₃(H₂O)₂] + C₆H₆O₂ ⇌ [Ta(C₆H₄O₂)(OH)₃(H₂O)] + 2 H₂O.", "ωB97M-V": 8.5, "PBE0-D3(BJ)": 9.0, "r²SCAN-D4": 9.0, "LC-ωPBE-D3(BJ)": 9.3}, {"member": "n = 2", "note": "[Ta(C₆H₄O₂)(OH)₃(H₂O)] + C₆H₆O₂ ⇌ [Ta(C₆H₄O₂)₂(OH)(H₂O)₂] + H₂O.", "ωB97M-V": -1.1, "PBE0-D3(BJ)": -1.4, "r²SCAN-D4": -0.7, "LC-ωPBE-D3(BJ)": -1.6}]}, {"quantity": "the product's shortest bond from the centre to that ligand, in Å", "methods_and_checks": ["B3LYP-D4 in C-PCM water, with no outer waters. Each species' form was chosen by ωB97M-V, allowing for outer waters, and so needn't be its lowest without them, or in another method."], "members": [{"member": "n = 1", "note": "In [Ta(C₆H₄O₂)(OH)₃(H₂O)].", "B3LYP-D4": 2.015}, {"member": "n = 2", "note": "In [Ta(C₆H₄O₂)₂(OH)(H₂O)₂].", "B3LYP-D4": 2.033}]}]}